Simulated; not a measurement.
{"formula": "Cu2V2O7", "space_group": "C2/c", "property": "core-level shift in X-ray photoemission", "of": {"line": "V 2p", "reference": "vanadium, in space group 229"}, "method": {"name": "r²SCAN without spin–orbit coupling, with a core electron taken out of one atom in a supercell of 88 atoms, and the valence electrons relaxed (ΔSCF). Our own script subtracts the reference crystal's result", "program": "VASP 6.6.1, with our DFT code and pydefect 0.10.1 for a charged supercell's images", "known_error": "Our only tests on magnets were ten lines of Fe, Co, Ni, NiO, Co₃Sn₂S₂, CuBi₂O₄ and VN (to which r²SCAN gives moments), of which divalent Cu's lay 1.5 eV below the measured one, and the others from 0.7 below to 0.4 above, while in ionic oxides without moments most lines were about 1 eV too high."}, "notes": ["The hole leaves the supercell charged. The screening part includes a correction of +0.40 eV for its periodic images, with the electrons' permittivity of 4.1 to 5.5 that our DFT code gives in PBEsol+U.", "Counted from the valence band's top, as the known error's measurements of such crystals are too, a shift tells as much of that top as of the atom's charge. Counted from the Fermi level, as most spectra are, the line would lie higher by up to that top's real distance from the conduction band. The top is r²SCAN's, whose error differs between kinds of state, so a small shift between two crystals with unlike tops may be the functional's.", "A positive shift is a higher binding energy than the reference's. The initial-state part is from the level's depth in the ground state, and the screening part is positive where the hole is screened less well than in the reference. Satellites, vibrations and surfaces are left out.", "The level's depth is from the crystal's own cell, and the screening part from two runs of the supercell with the same settings, with the hole and without. There the hole's atom is a species of its own, and the others may have softer PAW files.", "The reference was calculated at its measured structure.", "The remaining notes are on the crystal's structure and ground state.", "r²SCAN can choose the wrong magnetic order, or give one to a crystal that really has none."], "caution": "The crystal's structure or ground state is in some doubt; see the notes after the results.", "values": {"binding_energy_from_the_valence_band_top_eV": 514.52, "binding_energy_shift_eV": 2.42, "initial_state_part_eV": 0.93, "screening_part_eV": 1.49, "counted_from": "the valence band's top", "reference_counted_from": "the Fermi level"}, "structure": {"cell": {"a": 7.75, "b": 7.95, "c": 10.088, "beta": 109.86}, "sites": [["Cu", "8f", 0.1889, 0.0714, 0.4855], ["V", "8f", 0.221, 0.2797, 0.7861], ["O", "4e", 0, 0.6304, 0.25], ["O", "8f", 0.1237, 0.0903, 0.1023], ["O", "8f", 0.2256, 0.0951, 0.8628], ["O", "8f", 0.2395, 0.2511, 0.3731]], "relaxed_in": "r²SCAN", "starting_structure": "a measured one from the Crystallography Open Database"}, "ground_state": {"method": "r²SCAN", "program": "our DFT code", "energy_above_hull_meV_per_atom": 0, "magnetic_order": "antiferromagnetic"}, "notes_on_the_results": {"notes": ["The spins were started in the crystal's antiferromagnetic order. The reference, vanadium, is calculated with no moments allowed, so any shift includes what the moments themselves do.", "The remaining notes are on the crystal's structure and ground state.", "Without a U, the gap in r²SCAN of a compound with moments on an open d shell can be several times too narrow."]}, "run_times": {"this_property": ["Our DFT code, PBEsol+U DFPT permittivity and Born charges with their ground state (22 atoms, 72 k-points, further k-points of its own for the field's response, spin-polarised): 88 s on 16 vCPUs (AMD EPYC).", "pydefect, image-charge correction: 2 s on 4 vCPUs (AMD EPYC).", "Its runs, timed or not, include those on its reference."]}}